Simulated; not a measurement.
{"formula": "Sr8PtSi2O14", "space_group": "C2", "property": "point defect", "of": {"defect": "Si vacancy"}, "method": {"name": "r²SCAN supercell at one k-point, searched from several starting structures in PBEsol, corrected for its size, and set against HSE06's band edges", "program": "VASP 6.6.1, with our DFT code for the band edges and the permittivity, and pydefect 0.10.1 for the correction", "known_error": "This sort of defect wasn't checked systematically, but donors' levels deeper than 0.1 eV were 0.4 eV from measured ones on average, and anion vacancies' 0.6 eV; formation energies were 0.5 eV off for Schottky and Frenkel pairs, nearly all in halides, and a like calculation of neutral oxygen vacancies was 0.8 eV off."}, "notes": ["Charges from +2 to −4 were calculated, in a supercell of 100 atoms whose images lie 10.1 Å apart. There, at one mean-value k-point, away from Γ, VASP relaxed 49 defect structures with PBEsol, and then, with r²SCAN, the best at each charge that the defect held. A relaxation stops, often at its first step in the second functional, once it is predicted to gain under 4 meV more in the first or 8 meV in the second, and that gain is counted. One that runs out of steps may have up to 50 meV left. The size correction (after Kumagai and Oba) uses a static permittivity of 12.1 to 19.3 by axis.", "The band edges are HSE06's, by our DFT code, 4.0 eV apart. Aligned by the mean electrostatic potential, HSE06's valence-band top lies 0.89 eV below r²SCAN's, and its conduction-band bottom 0.47 eV above r²SCAN's, whose gap is 2.67 eV with the supercell's settings. These values leave out spin–orbit coupling, which narrows the ground state's gap by 0.10 eV. Unless it is said below, a deep level stays put while those edges move, so its depth changes by that edge's shift.", "Only the nearest neighbours are listed, so longer bonds may be left out.", "The remaining notes are on the crystal's structure and ground state.", "In our tests on compounds of Rh, Ir, Pd, Pt or Au with oxygen or a halogen, the gap in r²SCAN was typically 30 to 50% narrower than HSE06's, which may itself be too wide."], "caution": "Some of these results are doubtful; see the notes after them.", "structure": {"cell": {"a": 18.93, "b": 5.729, "c": 7.183, "beta": 110.54}, "sites": [["Sr", "4c", 0.0225, 0, 0.8007], ["Sr", "4c", 0.0924, 0.4808, 0.4596], ["Sr", "4c", 0.167, 0.5014, 0.9956], ["Sr", "4c", 0.1852, 0.9958, 0.292], ["Pt", "2a", 0, 0.5003, 0], ["Si", "4c", 0.1712, 0.9787, 0.7063], ["O", "4c", 0.0383, 0.5033, 0.7598], ["O", "4c", 0.0802, 0.261, 0.1414], ["O", "4c", 0.0799, 0.7381, 0.1406], ["O", "4c", 0.0874, 0.0205, 0.541], ["O", "4c", 0.1737, 0.0283, 0.9315], ["O", "4c", 0.1974, 0.7086, 0.6965], ["O", "4c", 0.2302, 0.1551, 0.6565]], "relaxed_in": "r²SCAN", "starting_structure": "a calculated one from the Materials Project"}, "values": {"stable_charges": null, "transition_levels": null, "formation_energy_with_fermi_level_at_valence_band_top_eV": null, "formation_energy_with_fermi_level_in_mid_gap_eV": null}, "ground_state": {"method": "r²SCAN", "program": "our DFT code", "energy_above_hull_meV_per_atom": 3, "magnetic_order": "none"}, "notes_on_the_results": {"notes": ["The defect's levels aren't settled, since at a charge of −4 a run didn't finish or didn't settle, and at a charge of −1 and −3 the whole cell rearranged. Started from the same rearrangement, the perfect supercell gains nothing that matters in PBEsol, so the rearrangement is the defect's own, and reaches too far for this cell.", "The study goes on without counting those runs of the defect, so none of the numbers below is settled. That leaves no calculated state at a charge of −3 and −4, though one there may be stable. It may lie far lower, so any formation energy below may be far too high, and any charge beyond those that were calculated is a guess. As the Fermi level rises through the gap, the defect's charge goes from +2 to 0, then −1, then −2. (+2/0) isn't settled: at a charge of +1, its electron might trap itself in so polar a crystal, and no distortion that would trap it was calculated. Whatever that state's energy, the charges +2 and 0 cross 0.21 eV above the valence-band top and 3.82 eV below the conduction-band bottom. The charge of 0 may not be stable at all, since the state at a charge of +1 may lie lower. (0/−1) isn't settled: it comes out 0.96 eV above the valence-band top and 3.07 eV below the conduction-band bottom, but would move towards the trapped hole's level by as much as that one is too deep. The crossing (0/−2) doesn't depend on that, and lies 1.19 eV above the valence-band top. (−1/−2) lies 1.43 eV above the valence-band top and 2.60 eV below the conduction-band bottom: its hole traps itself on a pair of O that were 1.50 Å apart. That comes from the closed shell's own orbital, counted from the band edge, which avoids the self-interaction that spreads such a carrier. This level moves with that edge, so HSE06's shift is no part of its depth.", "At a charge of −2, one O atom nearby moves 1.1 Å, and then has 1 O at 1.50 Å, while 4 other O atoms move 0.7 to 1.1 Å. At a charge of 0, one O atom nearby moves 1.1 Å, and then has 1 O at 1.52 Å, while 8 other O atoms move 0.6 to 1.0 Å, and 4 atoms have between them formed 2 O–O bonds of 1.52 Å. At a charge of +2, one O atom nearby moves 1.3 Å towards the site, and then has 2 O at 1.40 to 1.59 Å, while 4 other O atoms move 0.8 to 1.1 Å, and 4 atoms have between them formed 2 O–O bonds of 1.40 Å. At a charge of −1 the defect has the trapped hole. It is shared by two O, which close from 1.50 to 1.35 Å and hold 53% and 38% of its orbital.", "Formation energy, not settled: 1.44 eV with the Fermi level in mid-gap (2.66 eV at the valence-band top and −2.59 eV at the conduction-band bottom), under the conditions of growth that favour the defect most, with a chemical potential, counted from the element at 0 K, of −8.97 eV for Si, in equilibrium with O₂ gas at 1000 K and 1 bar, solid Sr₂SiO₄ from the Materials Project and solid SrO from the Materials Project. Under the conditions that favour it least, it costs 1.37 eV more. Where the energy is below zero, the defect would form until it had moved the Fermi level. These energies put the crystal 3 meV per atom above its competing phases of other formulas, which is within the functional's error, so it is taken as level with them, which narrows the chemical potentials' range or fixes them.", "At a charge of −1 the defect can capture an electron from the conduction-band bottom, which frees 2.60 eV. Its luminescence isn't settled, since its levels aren't, so these numbers are only for information. The atoms then move, by 3.8 amu^½ Å in mass-weighted distance, and give 1.35 eV to phonons, so the emission peaks at 1.25 eV. Of that relaxation, 0.37 eV is the correction for the cell's size, mostly for the ions' polarisation beyond it. The motion and its forces are only those within the cell. By the forces that set off that motion, the phonons' mean energy is 89 meV, and so the Huang–Rhys factor is 15. That makes the band 0.81 eV wide at half its height in the cold, and 0.84 eV at 300 K. The two states' parabolas cross 0.29 eV up, which is the classical barrier to capture without light. Any error in HSE06's gap passes into these energies.", "At a charge of 0, −1, −2, −3 and −4 at least one starting structure didn't settle, or rearranged the whole cell, and is left out. At a charge of −2 or above, the vacancy's holes can bond the anions around it in many ways. So further starting structures brought those anions together, or moved one towards the empty site. The most promising new structures, if any, were also relaxed in r²SCAN, and count where it finds them clearly lower. A still lower one isn't ruled out.", "These further numbers aren't settled. States at a charge of −1 and −3 aren't counted, since the whole cell rearranged. If they are counted, then by r²SCAN's own states, at +2, 0, −1, −2 and −3, without the trapped one, (−2/−3) lies 1.86 eV below the conduction-band bottom, and the uncounted state at a charge of −1 misses being stable by 1.38 eV. With a calculated band mass of 3.3 free-electron masses, a hydrogen-like model would bind the electron at a charge of +1 by roughly 0.73 eV, though it doesn't hold for so tight an orbit."]}, "run_times": {"this_property": ["Our DFT code, r²SCAN single point (25 atoms, 24 k-points): 17 s on 4 vCPUs (AMD EPYC).", "Our DFT code, HSE06 single point with band energies (25 atoms, 36 k-points, bands at 3 k-points): 3.5 min on 16 vCPUs (AMD EPYC).", "Our DFT code, r²SCAN single point with band energies (25 atoms, 48 k-points, bands at 4 k-points): 38 s on 4 vCPUs (AMD EPYC).", "Our DFT code, r²SCAN DFPT Γ-point phonons, permittivity and Born charges with their ground state (25 atoms, 48 k-points, further k-points of its own for the field's response): 2.1 min on 16 vCPUs (AMD EPYC).", "pydefect, finite-size charge corrections, 42 runs: 2 to 9 s each on 4 vCPUs, summing to 2.0 min.", "Its runs, timed or not, include those on the perfect crystal, and any on an element, but not those behind its hull of competing phases."]}}